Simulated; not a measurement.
{"formula": "AcRhRuO6", "space_group": "P312", "property": "magnetic ordering temperature, exchange couplings and magnons", "method": {"name": "r²SCAN linear response, with a classical Monte Carlo", "program": "The DFT code and UppASD 6.0.2"}, "notes": ["These values belong to the calculated collinear order, which may well not be the real one, and another order would have others.", "The spins are turned slightly, with all the electrons free to relax, and the energy is mapped on E = −Σ J e·e over pairs of unit vectors, so a positive J favours parallel spins.", "The Curie–Weiss temperature is much rougher than an ordering temperature, and can have the wrong sign where couplings compete.", "A coupling's neighbours are the number of such pairs that an atom of its first site has, on average.", "The values leave out spin–orbit coupling.", "The remaining notes are on the crystal's structure and ground state.", "Without a U, r²SCAN can turn an insulating oxide or halide with moments into a metal.", "The magnetic orders were compared without spin–orbit coupling, which is strong on Rh and Ru, and can change which is lowest.", "r²SCAN can give a metal moments that are too large, or that the real one lacks, and can choose the wrong order."], "caution": "Some of these results are doubtful; see the notes after them.", "values": {"curie_temperature_K": 118, "mean_field_temperature_K": 199, "curie_weiss_temperature_K": 4.3, "model_keeps_the_order": true, "magnon_bandwidth_meV": 141, "spin_wave_stiffness_meV_Å2": 172, "exchange_stiffness_pJ_per_m": 1.1, "mean_spins_with_what_they_induce_μB": {"Rh": 0.53, "Ru": 2.53}, "chief_couplings": [{"pair": "Rh–Ru", "distance_Å": 3.02, "neighbours": 2, "spins": "opposed", "J_meV": -17.1}, {"pair": "Rh–Ru", "distance_Å": 3.02, "neighbours": 1, "spins": "opposed", "J_meV": -6.2}, {"pair": "Rh–Ru", "distance_Å": 6.05, "neighbours": 1, "spins": "opposed", "J_meV": -1.3}, {"pair": "Rh–Ru", "distance_Å": 6.05, "neighbours": 2, "spins": "opposed", "J_meV": 0.0}, {"pair": "Rh–Rh", "distance_Å": 5.24, "neighbours": 6, "spins": "parallel", "J_meV": -0.9}, {"pair": "Ru–Ru", "distance_Å": 5.24, "neighbours": 4, "spins": "parallel", "J_meV": 3.9}, {"pair": "Ru–Ru", "distance_Å": 5.24, "neighbours": 2, "spins": "parallel", "J_meV": 1.2}, {"pair": "Ru–Ru", "distance_Å": 5.29, "neighbours": 2, "spins": "parallel", "J_meV": -1.6}, {"pair": "Ru–Ru", "distance_Å": 7.44, "neighbours": 6, "spins": "parallel", "J_meV": 0.5}, {"pair": "Ru–Ru", "distance_Å": 7.44, "neighbours": 6, "spins": "parallel", "J_meV": 0.0}]}, "structure": {"cell": {"a": 5.236, "c": 5.288}, "sites": [["Rh", "1a", 0, 0, 0], ["Ac", "1d", "1/3", "2/3", 0.5], ["Ru", "1e", "2/3", "1/3", 0], ["O", "6l", 0.3394, 0.0469, 0.7959]], "relaxed_in": "r²SCAN", "starting_structure": "a calculated one from the Alexandria database"}, "ground_state": {"method": "r²SCAN", "program": "dft", "energy_above_hull_meV_per_atom": 23, "magnetic_order": "ferrimagnetic", "kind_of_order_is_decided_in_this_method": false}, "notes_on_the_results": {"notes": ["An oxide or a halide without a gap is often a false metal, whose couplings can be far from the real crystal's.", "In this calculation it is a metal. The moment on O (0.15 μB) counts as induced, and not as a spin. Induced moments are by Hirshfeld's partitioning.", "All of one atom's couplings add up to: Rh +38.2, Ru +61.4 meV. In such a sum each counts as positive where it favours this order. The model fades them out between 12 and 24 Å, and each sum is of the faded ones, though the chief couplings are given whole. Pairs that the crystal's symmetry relates have different couplings in this order, which no Heisenberg model on a rigid lattice would give. One cause may be that the order strains the cell, so that the pairs' lengths differ from those listed by up to 0.10 Å. The couplings are therefore averaged for all but the magnons, and then add up to: Rh +38.2, Ru +61.4 meV. In the model, parallel spins lie 42 meV per spin above this order, with the structure held.", "In the model this order is stable against every small turn, so no spiral, canting or other order lies lower.", "Pairs with the small moments of Rh carry 79% of the couplings. Such moments change their size as they turn, which the model leaves out, so the temperatures are rough. In a ferrimagnet the Curie–Weiss temperature describes only the susceptibility far above the transition, and says little about the transition itself.", "The magnons are from linear spin-wave theory without anisotropy. Their stiffness is the geometric mean of three principal values that run from 49 to 340 meV Å². The higher magnons would be broadened by the electrons' spin flips.", "The response is on a k-mesh of 720 points, with a smearing of 0.1 eV.", "A metal's distant couplings converge slowly. In our test on 142 metals of up to 16 atoms, by the force theorem, a k-mesh 1.5 times as fine, with the couplings faded out by 36 Å, changed the mean-field temperature by a median 1%. It changed those stiffnesses and magnon speeds that we would give as values by a median 3%, and one in ten by over 14%, and it reversed the order's stability against small turns in 9 of the metals.", "The remaining notes are on the crystal's structure and ground state.", "The magnetic order is undecided, since the lowest states are too close to rank with confidence.", "A distortion to a lower symmetry strains the crystal by up to 1.2% and shifts atoms by up to 0.04 Å, which is averaged out in the structure that is given."]}, "run_times": {"this_property": ["r²SCAN single point (9 atoms, 5×5×5 k-mesh, spin-polarised, light settings): 33 s on 4 vCPUs (Intel Xeon).", "r²SCAN single point with exchange couplings (9 atoms, 720 k-points, spin-polarised): 9.6 min on 8 vCPUs (Intel Xeon).", "UppASD, classical Heisenberg Monte Carlo temperature scan with the model's ground state and spin waves (2 spins and 924 couplings per cell, supercells of some thousands of spins): 3.3 min on 2 vCPUs (AMD EPYC).", "Together these used 85 vCPU-minutes."]}}